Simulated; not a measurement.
{"formula": "CePdGa3", "space_group": "Cmcm", "property": "electric field gradients and quadrupole couplings", "method": {"name": "r²SCAN", "program": "our DFT code", "known_error": "In our tests on 74 crystals, none a known magnet or with a U, 83 quadrupole couplings lay typically 10% from the measured ones, but small ones can be far off, and in four salts with nearly degenerate d orbitals Fe's Mössbauer splittings were mostly 1.6 to 3 times too large."}, "notes": ["The gradients are for atoms at rest. Vzz is the tensor's principal value of largest size. A coupling is the size of eQVzz/h, for the isotope's tabulated quadrupole moment Q (Stone, IAEA, INDC(NDS)-0833, 2021). A site's number counts its element's sites in the structure's order.", "Spin–orbit coupling is left out, which can move the gradients at and beside Ce. In our tests it moved some heavy elements' by next to nothing, and Bi's in Bi₂Se₃ by over half.", "The gradient at Pd is what is left of large parts that cancel. In our repeats of gradients over 0.3 × 10²¹ V/m² that passed our other checks, our DFT code's and VASP's sizes differed by over a quarter at 3 of 36 sites of Pd and 12 of 55 of Pt.", "The remaining notes are on the crystal's structure and ground state.", "r²SCAN leaves the 4f electron of trivalent Ce at the Fermi level, which can make an insulator a metal. A partly filled 4f shell has several states in r²SCAN, and a calculation can end in one that is up to 0.1 eV per atom above the lowest.", "r²SCAN can give a metal moments that are too large, or that the real one lacks, and can choose the wrong order."], "caution": "Some of these results are doubtful; see the notes after them.", "structure": {"cell": {"a": 6.401, "b": 10.289, "c": 5.871}, "sites": [["Ce", "4c", 0, 0.2316, 0.25], ["Pd", "4c", 0, 0.9055, 0.25], ["Ga", "4c", 0, 0.6634, 0.25], ["Ga", "8e", 0.2854, 0, 0]], "relaxed_in": "r²SCAN", "starting_structure": "a calculated one from the Materials Project"}, "values": {"sites": {"Ce": {"Vzz_1e21_V_per_m2": null}, "Pd": {"Vzz_1e21_V_per_m2": 5.03, "asymmetry": 0.2, "isotope": "105Pd", "quadrupole_coupling_size_MHz": 80.2, "highest_NQR_line_MHz": 23.9}, "Ga1": {"Vzz_1e21_V_per_m2": 0.75, "asymmetry": 0.59, "Vzz_axis": "along c", "isotope": "69Ga", "quadrupole_coupling_size_MHz": 3.09, "highest_NQR_line_MHz": 1.63}, "Ga2": {"Vzz_1e21_V_per_m2": 3.35, "asymmetry": 0.36, "Vzz_axis": "along c", "isotope": "69Ga", "quadrupole_coupling_size_MHz": 13.9, "highest_NQR_line_MHz": 7.08}}}, "ground_state": {"method": "r²SCAN", "program": "our DFT code", "energy_above_hull_meV_per_atom": 0, "magnetic_order": "antiferromagnetic"}, "notes_on_the_results": {"notes": ["In 10²¹ V/m², Vzz comes out as −2.89 (asymmetry 0.59) at Ce. That isn't given as a value, since the f shell may be partly filled, and this calculation can't be relied on for which of its orbitals are filled.", "At Ga1, a coarser mesh of k-points changes the gradient by 9%.", "By Löwdin's projections, Ga1's p orbital along the axis of Vzz holds 0.73 electrons, and the two across it 0.76 each on average; Ga2's p orbital along the axis of Vzz holds 0.67 electrons, and the two across it 0.75 each on average. These counts move charge from anions to cations, so they compare only between sites with like neighbours, and to about 0.03 electron. In our tests an imbalance of under 0.2 electron followed the gradient poorly.", "At Pd, a coarser mesh of k-points may change the gradient by up to a quarter, or by 0.04 × 10²¹ V/m² where it is small.", "The gradients are those of the magnetic state, whose order, uneven filling of the orbitals or slight distortion can give a site a gradient or an asymmetry that the structure's symmetry forbids. Where it makes a site's atoms differ, the largest is given. Vzz runs from +3.20 to +3.35 at Ga2. An NQR line leaves out the hyperfine field of that order, which would split it."]}, "run_times": {"this_property": ["Our DFT code, r²SCAN single point with electric field gradients, 2 runs (20 atoms, spin-polarised): 3.1 min (240 k-points) and 4.4 min (540 k-points) on 16 vCPUs (AMD EPYC).", "Our DFT code, r²SCAN single point (20 atoms, 240 k-points, spin-polarised): 2.6 min on 16 vCPUs (AMD EPYC).", "Together these used 2.7 vCPU-hours."]}}